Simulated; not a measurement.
{"formula": "KTlOsF6", "space_group": "C2", "property": "effective masses", "method": {"name": "r²SCAN without spin–orbit coupling or phonons, as the bare bands' conductivity masses, averaged over each edge's carriers at 300 K", "program": "The DFT code and BoltzTraP2 26.3.1"}, "notes": ["A carrier's mass is the harmonic mean over directions.", "The distance to the next band is the least at one k-point, among the states within 0.1 eV of the edge.", "A density-of-states mass is that of one band with both spins which would hold as many carriers.", "Spin–orbit coupling on its heavy atoms can change the masses markedly.", "The moments are held in their order, which a real crystal may have lost at 300 K. Another order, even of nearly the same energy, can halve or double a heavy mass.", "Values are capped at 50 mₑ. A heavier mass is only rough, and the interpolation's noise can make it far too light.", "Coordinates of k are in the reciprocal axes of the conventional cell.", "The remaining notes are on the crystal's structure and ground state.", "The magnetic orders were compared without spin–orbit coupling, which is strong on Os, and can change which is lowest.", "r²SCAN can choose the wrong magnetic order, or give one to a crystal that really has none."], "caution": "Some of these results are doubtful; see the notes after them.", "structure": {"cell": {"a": 6.391, "b": 10.738, "c": 5.186, "beta": 91.96}, "sites": [["K", "2a", 0, 0, 0], ["Tl", "2b", 0, 0.3402, 0.5], ["Os", "2a", 0, 0.6626, 0], ["F", "4c", 0.138, 0.5297, 0.2088], ["F", "4c", 0.1378, 0.795, 0.2083], ["F", "4c", 0.2353, 0.6614, 0.7818]], "relaxed_in": "r²SCAN", "starting_structure": "a calculated one from the Alexandria database"}, "values": {"electron_mass_mₑ": 21, "electron_masses_by_direction_mₑ": {"at 23° from c": 12, "at 15° from [101]": 24, "along b": "over 50"}, "electron_density_of_states_mass_mₑ": 10, "effective_density_of_conduction_states_at_300_K_per_cm3": 8.2e+20, "conduction_bottom_at": "near k = (0.46, 0.05, −0.43)", "distance_to_the_next_conduction_band_of_its_spin_eV": 0.0, "distance_to_the_conduction_bottom_of_the_other_spin_eV": 1.76, "hole_mass_mₑ": 32, "hole_masses_by_direction_mₑ": {"at 21° from [101]": 17, "along b": 43, "at 9° from [10−1]": "over 50"}, "hole_density_of_states_mass_mₑ": 10, "effective_density_of_valence_states_at_300_K_per_cm3": 8e+20, "valence_top_at": "zone-boundary point k = (0, 1, 0)", "distance_to_the_next_valence_band_of_its_spin_eV": 2.95, "distance_to_the_valence_top_of_the_other_spin_eV": 0.61}, "ground_state": {"method": "r²SCAN", "program": "dft", "energy_above_hull_meV_per_atom": 63, "magnetic_order": "ferromagnetic", "kind_of_order_is_decided_in_this_method": false}, "notes_on_the_results": {"notes": ["Electrons, whose edge lies at a point near k = (0.46, 0.05, −0.43): 11.8 mₑ at 23° from c, 24.2 at 15° from [101] and 60 along b, with a harmonic mean of 21.1. Their density-of-states mass, that of one band with both spins which would hold as many carriers as all their valleys do, is 10.2 mₑ. At the edge's own wavevector, the next band of its spin lies 0.14 eV higher. Among the states within 0.1 eV of the edge, that vertical distance falls to zero. The other spin's edge lies about 1.76 eV higher.", "Holes, whose edge lies at the zone-boundary point k = (0, 1, 0): 17.1 mₑ at 21° from [101], 42.8 along b and 93 at 9° from [10−1], with a harmonic mean of 32.4. Their density-of-states mass, that of one band with both spins which would hold as many carriers as all their valleys do, is 10.0 mₑ. At the edge's own wavevector, the next band of its spin lies 3.32 eV lower. Among the states within 0.1 eV of the edge, that vertical distance falls to about 2.95 eV. The other spin's edge lies about 0.61 eV lower.", "The gap of these bands, 0.70 eV, is well under HSE06's, 2.25, so their edges may be other states than the real ones, or have other shapes.", "The remaining notes are on the crystal's structure and ground state.", "The crystal's relaxation began in space group P312 with 9 atoms in the primitive cell, and didn't keep that symmetry.", "The magnetic order is undecided, since the lowest states are too close to rank with confidence.", "Without a U, the gap in r²SCAN of a compound with moments on an open d shell can be several times too narrow."], "on_the_method": {"known_error": "We have no test on magnets or on bands as narrow as its electrons' and holes', whose masses depend strongly on the functional, and whose real carriers often hop as small polarons."}}, "run_times": {"this_property": ["r²SCAN single point with band energies, 5 runs (9 atoms, 252 k-points, spin-polarised): from 24 s (bands at 146 k-points) to 56 s (bands at 320 k-points) on 16 vCPUs (Intel Xeon), summing to 3.0 min.", "BoltzTraP2, band interpolation and Boltzmann transport (9 atoms, 3 bands, 196 irreducible k-points): 4 s on 4 vCPUs (AMD EPYC).", "Together these used 48 vCPU-minutes."]}}